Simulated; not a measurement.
{"material": "amorphous SiO₂/largely crystalline HfO₂ with an oxide layer of 50% Be and 50% La, at 3.6×10¹⁴ cations/cm²", "family": "thinner and thicker dipole layers between amorphous silica and largely crystalline hafnia", "design": {"dopant": "La", "codopant": "Be", "share": 50, "cations": 4}, "added_cations_1e14_per_cm2": {"Be": 1.81, "La": 1.81}, "method": "Learned potentials made this structure. NEP89 quenched the two films, and PET-MAD relaxed them, and then, with every mass set to 25 u, melted the middle of the stack at 5000 K, held it at 3200 K for 4.5 ps, cooled it to 1400 K in 9 ps and then to 100 K, and relaxed it. r²SCAN at 500 eV (PAW, Γ point, dipole correction) then relaxed it for up to 12 steps, towards 0.12 eV/Å. Atoms tagged 0 stayed where the potentials put them, and those tagged 2 moved as one body. The undoped stacks' and crystalline oxides' values were calculated beforehand in the DFT code, with the same PAW files. A threshold shift is the vacuum step of a blank, which is the same stack with a layer of HfO₂, less this stack's. The blank's layer has as many cations as this one. What HSE06 adds to the blank is taken from a blank with eight. No cell was tested for whether bonds still join the silica to the hafnia.", "check_against_measurements": "At this dose the method failed its check. With La, Al and Y, mean shifts from the blank were 0.165 V off, where predicting no shift gives 0.166, though the three came out in the measured order. From the stack with no layer, which wasn't the check's zero, they were 0.05 V off. The measured values were interpolated or scaled from other doses, and the other elements and quantities are unchecked at this one. No measured shift was compared for Be. Measured with La alone, in other stacks: −55 mV for each 10¹⁴/cm² (Suarez-Segovia et al., IEEE Electron Device Letters), and −0.35 V from a cap of unknown dose (Sato et al., VLSI Symposium 2008).", "limits": "There is no silicon channel, gate metal or fixed charge, and the layer was put at the interface by hand. The potentials have no explicit long-range electrostatics. PET-MAD's energies favour large dipoles more than r²SCAN's do, so it probably exaggerates differences between layers. The slab's free faces can set its gap. The melt's height is fixed by an assumed volume for each oxide, which the added thickness mostly repeats.", "note": "This is one small glass. Its step scatters from glass to glass by 0.6 to 1.2 V, depending on the layer, so only the mean of many is a prediction. A state's shares are as the DFT code divides it among the atoms, and another division would give other shares.", "zero_of_the_shifts": "The blank only adds HfO₂ to HfO₂, which should shift nothing, yet its vacuum step lies 0.21 ± 0.05 V from that of the stack with no layer, for an unknown cause. So the zero of these shifts is unsure by about that much, and those from the blank were mostly more negative than the measured ones.", "threshold_shift_of_all_cells_V": {"mean": -0.301, "standard_error": 0.077, "cells": 127, "mean_from_the_stack_with_no_layer": -0.089}, "r2SCAN": {"vacuum_step_hafnia_less_silica_eV": -1.758, "slab_gap_eV": 4.261, "highest_filled_state_shares": {"Si": 0.0, "O": 0.95, "Hf": 0.04, "La": 0.01, "Be": 0.01}, "lowest_empty_state_shares": {"Si": 0.0, "O": 0.39, "Hf": 0.61, "La": 0.0, "Be": 0.0}, "threshold_shift_V": 0.606, "largest_force_left_eV_per_angstrom": 0.071, "dopants": {"Be": {"effective_coordination_number": 2.99, "oxygen_bond_angstrom": 1.542, "share_of_its_oxygens_on_Si": 0.5, "share_of_its_oxygens_on_Hf": 0.83}, "La": {"effective_coordination_number": 4.47, "oxygen_bond_angstrom": 2.374, "share_of_its_oxygens_on_Si": 0.4, "share_of_its_oxygens_on_Hf": 0.7}}, "Si_O_Si_bridges": 43, "oxygens_on_one_Si": 10, "O_O_bonds": 0}, "structure_from_the_learned_potentials": {"cell_angstrom": [10.5, 10.5, 28.0], "elements": "Si O O O O Si O Si O O O O O O O O Si O O O O Si Si O Si Si Si Si O O O O O O O O O Si O O O Si Si O O O Si O Si Si Si Si O O Si O O O O O O O Si Si O O Si Si O Si O O Hf O O O Hf O O Hf O Hf Hf Hf O O O Hf Hf Hf O O O O O O O O O O O Hf O Hf Hf O O O Hf Hf O Hf O Hf O O O O O Hf Hf O O O O O Hf O O O O Hf Hf O Hf O O O O O O O Hf Hf La O O Be O O La O Be", "tags": "111110011001101000000000011101110111111111001001100110110110101100000001212111111121211212121212122122221121111111212222212221112212211122221222111111111", "positions_angstrom": [[2.542, 9.582, 11.092], [6.173, 4.238, 11.633], [9.166, 9.768, 13.208], [2.562, 7.914, 11.138], [3.921, 10.279, 10.55], [8.188, 0.898, 6.979], [1.486, 5.811, 5.33], [4.329, 3.058, 14.954], [1.088, 5.739, 12.078], [5.612, 6.841, 7.327], [10.018, 4.666, 8.59], [8.287, 3.274, 10.258], [10.062, 5.154, 13.92], [2.063, 1.444, 7.95], [8.69, 9.023, 10.633], [3.98, 1.221, 6.002], [5.26, 0.381, 6.572], [0.76, 6.857, 7.646], [5.217, 0.581, 8.173], [10.128, 4.132, 6.083], [8.543, 2.496, 7.306], [6.962, 6.324, 8.125], [1.515, 7.2, 6.24], [6.756, 0.891, 6.167], [4.861, 9.972, 9.281], [2.325, 6.292, 11.17], [9.697, 2.478, 10.6], [8.982, 0.852, 13.064], [9.312, 0.175, 6.005], [5.586, 6.179, 13.177], [7.397, 1.183, 13.19], [3.675, 5.452, 11.527], [3.102, 7.544, 6.453], [2.324, 9.956, 12.631], [5.041, 1.673, 14.418], [5.106, 3.526, 16.332], [6.263, 9.458, 9.9], [9.979, 5.904, 12.495], [1.423, 10.285, 10.158], [10.358, 1.75, 9.297], [6.827, 5.509, 9.547], [6.606, 1.31, 14.576], [1.259, 4.335, 6.044], [4.125, 8.691, 8.588], [1.828, 5.815, 9.727], [7.865, 5.227, 7.26], [2.407, 1.551, 6.32], [9.881, 7.511, 12.488], [6.261, 7.47, 13.789], [0.943, 5.465, 8.467], [9.067, 4.085, 7.339], [7.74, 9.159, 9.315], [8.96, 0.787, 16.759], [0.387, 9.993, 7.869], [8.724, 8.586, 12.201], [9.95, 1.536, 14.208], [1.448, 0.438, 5.624], [9.335, 1.231, 11.566], [8.681, 5.44, 11.583], [7.754, 7.709, 8.558], [0.276, 3.318, 11.426], [8.077, 10.421, 8.324], [7.51, 4.63, 10.757], [4.934, 4.944, 12.438], [0.643, 8.482, 5.687], [5.111, 9.277, 6.248], [0.287, 9.986, 6.246], [4.492, 8.036, 7.131], [2.027, 2.975, 5.586], [0.948, 0.635, 8.871], [1.867, 4.512, 7.547], [4.316, 3.978, 13.587], [8.361, 9.768, 21.131], [8.126, 4.66, 17.126], [4.481, 9.761, 22.617], [5.751, 3.04, 18.775], [10.08, 0.96, 18.497], [2.626, 6.782, 14.164], [2.982, 7.907, 17.205], [4.365, 4.549, 18.417], [8.602, 9.832, 18.972], [4.434, 7.825, 18.509], [0.527, 1.007, 22.228], [2.286, 9.852, 16.971], [7.246, 1.019, 20.848], [0.342, 4.032, 16.591], [7.297, 8.031, 12.688], [5.778, 1.014, 22.242], [7.36, 6.582, 17.105], [3.118, 6.252, 21.137], [0.696, 9.648, 18.419], [1.672, 9.754, 22.656], [5.622, 6.044, 17.913], [4.481, 6.256, 22.619], [3.405, 6.219, 19.151], [1.673, 6.252, 22.656], [3.697, 9.784, 18.912], [6.926, 6.268, 22.67], [1.676, 2.753, 22.655], [8.823, 8.121, 16.933], [4.531, 4.512, 20.654], [0.529, 8.005, 22.233], [4.527, 1.009, 20.656], [0.528, 4.504, 22.231], [1.98, 2.836, 17.199], [6.374, 0.844, 17.736], [4.484, 2.764, 22.611], [2.719, 2.852, 15.161], [2.816, 8.704, 14.101], [9.961, 7.97, 18.604], [1.34, 8.909, 15.449], [4.616, 1.222, 18.615], [3.25, 2.81, 19.01], [9.864, 4.452, 18.327], [9.774, 1.019, 20.644], [0.589, 2.724, 18.743], [9.778, 8.013, 20.649], [4.531, 8.004, 20.659], [9.731, 9.768, 22.602], [5.778, 4.514, 22.244], [8.364, 6.268, 21.137], [6.587, 10.289, 15.281], [7.249, 8.016, 20.851], [6.927, 2.765, 22.664], [6.924, 9.765, 22.661], [0.833, 1.087, 16.635], [7.124, 2.854, 17.337], [8.477, 6.425, 18.981], [2.0, 1.004, 20.84], [9.732, 6.262, 22.61], [8.584, 2.657, 18.826], [8.362, 2.768, 21.133], [3.117, 9.755, 21.138], [7.372, 2.391, 15.441], [7.557, 9.813, 17.134], [3.773, 9.826, 15.524], [9.776, 4.516, 20.648], [2.004, 8.003, 20.847], [7.248, 4.521, 20.853], [2.0, 4.504, 20.842], [0.406, 6.279, 18.187], [9.734, 2.764, 22.604], [5.78, 8.012, 22.246], [3.116, 2.756, 21.133], [1.486, 6.274, 16.007], [5.056, 8.571, 13.924], [6.222, 8.436, 17.676], [5.17, 9.658, 15.003], [6.911, 7.081, 15.218], [2.842, 4.664, 17.141], [1.018, 3.428, 13.511], [3.272, 1.168, 17.186], [10.08, 1.114, 15.708]]}, "structure_after_r2SCAN": {"cell_angstrom": [10.5, 10.5, 28.0], "elements": "Si O O O O Si O Si O O O O O O O O Si O O O O Si Si O Si Si Si Si O O O O O O O O O Si O O O Si Si O O O Si O Si Si Si Si O O Si O O O O O O O Si Si O O Si Si O Si O O Hf O O O Hf O O Hf O Hf Hf Hf O O O Hf Hf Hf O O O O O O O O O O O Hf O Hf Hf O O O Hf Hf O Hf O Hf O O O O O Hf Hf O O O O O Hf O O O O Hf Hf O Hf O O O O O O O Hf Hf La O O Be O O La O Be", "tags": "111110011001101000000000011101110111111111001001100110110110101100000001212111111121211212121212122122221121111111212222212221112212211122221222111111111", "positions_angstrom": [[2.553, 9.673, 11.092], [6.191, 4.542, 11.78], [8.975, 10.059, 13.241], [2.536, 8.031, 11.073], [3.931, 10.344, 10.536], [8.188, 0.898, 6.979], [1.486, 5.811, 5.33], [4.114, 3.5, 15.027], [1.002, 6.021, 12.074], [5.612, 6.841, 7.327], [10.018, 4.666, 8.59], [8.273, 3.438, 10.295], [9.993, 5.338, 13.9], [2.063, 1.444, 7.95], [8.654, 9.111, 10.668], [3.98, 1.221, 6.002], [5.26, 0.381, 6.572], [0.76, 6.857, 7.646], [5.217, 0.581, 8.173], [10.128, 4.132, 6.083], [8.543, 2.496, 7.306], [6.962, 6.324, 8.125], [1.515, 7.2, 6.24], [6.756, 0.891, 6.167], [4.861, 9.972, 9.281], [2.269, 6.43, 11.137], [9.695, 2.613, 10.569], [8.777, 1.141, 13.134], [9.312, 0.175, 6.005], [5.344, 6.638, 13.1], [7.209, 1.55, 13.277], [3.61, 5.593, 11.51], [3.102, 7.544, 6.453], [2.324, 10.126, 12.608], [4.809, 2.083, 14.528], [4.847, 4.013, 16.399], [6.252, 9.44, 9.894], [9.91, 6.16, 12.516], [1.416, 10.335, 10.169], [10.325, 1.74, 9.328], [6.775, 5.556, 9.55], [6.39, 1.747, 14.651], [1.259, 4.335, 6.044], [4.125, 8.691, 8.588], [1.802, 5.833, 9.733], [7.865, 5.227, 7.26], [2.407, 1.551, 6.32], [9.717, 7.746, 12.673], [6.047, 7.856, 13.832], [0.943, 5.465, 8.467], [9.067, 4.085, 7.339], [7.734, 9.164, 9.317], [8.667, 1.241, 16.861], [0.387, 9.993, 7.869], [8.591, 8.828, 12.274], [9.714, 1.837, 14.291], [1.448, 0.438, 5.624], [9.254, 1.51, 11.67], [8.671, 5.671, 11.548], [7.754, 7.709, 8.558], [0.326, 3.484, 11.29], [8.077, 10.421, 8.324], [7.497, 4.794, 10.801], [4.886, 5.26, 12.471], [0.643, 8.482, 5.687], [5.111, 9.277, 6.248], [0.287, 9.986, 6.246], [4.492, 8.036, 7.131], [2.027, 2.975, 5.586], [0.948, 0.635, 8.871], [1.867, 4.512, 7.547], [4.27, 4.376, 13.668], [7.939, 10.358, 21.232], [7.761, 5.224, 17.244], [4.058, 10.351, 22.719], [5.375, 3.625, 18.876], [9.72, 1.518, 18.614], [2.419, 7.232, 14.373], [2.504, 8.444, 17.358], [3.982, 5.133, 18.556], [8.22, 10.401, 19.107], [4.015, 8.4, 18.588], [0.104, 1.596, 22.33], [1.953, 10.417, 17.028], [6.824, 1.609, 20.949], [-0.01, 4.583, 16.73], [7.133, 8.365, 12.755], [5.356, 1.604, 22.343], [6.97, 7.135, 17.223], [2.696, 6.842, 21.238], [0.318, 10.206, 18.49], [1.249, 10.344, 22.757], [5.211, 6.614, 18.001], [4.058, 6.845, 22.72], [3.001, 6.792, 19.256], [1.251, 6.841, 22.757], [3.321, 10.367, 19.002], [6.504, 6.857, 22.771], [1.254, 3.342, 22.756], [8.43, 8.672, 17.05], [4.108, 5.101, 20.755], [0.106, 8.594, 22.334], [4.104, 1.599, 20.758], [0.106, 5.094, 22.333], [1.638, 3.384, 17.292], [6.017, 1.423, 17.838], [4.061, 3.353, 22.712], [2.49, 3.378, 15.208], [2.674, 9.121, 14.27], [9.58, 8.528, 18.708], [1.099, 9.546, 15.442], [4.256, 1.801, 18.71], [2.858, 3.373, 19.102], [9.492, 4.98, 18.434], [9.351, 1.608, 20.746], [0.236, 3.269, 18.857], [9.356, 8.602, 20.75], [4.109, 8.593, 20.76], [9.309, 10.357, 22.704], [5.355, 5.104, 22.345], [7.942, 6.857, 21.238], [6.375, 10.746, 15.384], [6.826, 8.605, 20.953], [6.504, 3.355, 22.765], [6.501, 10.355, 22.762], [0.524, 1.656, 16.715], [6.726, 3.44, 17.385], [8.052, 7.033, 19.101], [1.578, 1.594, 20.942], [9.31, 6.852, 22.711], [8.205, 3.213, 18.9], [7.94, 3.358, 21.234], [2.694, 10.345, 21.24], [7.117, 2.854, 15.527], [7.194, 10.371, 17.295], [3.616, 10.222, 15.75], [9.353, 5.106, 20.749], [1.582, 8.592, 20.948], [6.826, 5.11, 20.954], [1.578, 5.093, 20.943], [-0.007, 6.829, 18.286], [9.312, 3.354, 22.706], [5.357, 8.601, 22.347], [2.694, 3.345, 21.235], [1.09, 6.724, 16.066], [4.888, 8.996, 14.046], [5.806, 8.986, 17.702], [4.99, 10.052, 15.167], [6.636, 7.424, 15.275], [2.522, 5.196, 17.204], [0.85, 3.568, 13.442], [2.961, 1.74, 17.241], [9.774, 1.546, 15.812]]}, "run_times": ["melt and quench of 2 cells with the learned potential PET-MAD, 64 runs (153 atoms): 1,815 to 4,744 s each on 4 vCPUs (AMD EPYC, Intel Xeon).", "r²SCAN relaxation, 127 runs (153 atoms): 96 to 649 s each on 16 vCPUs (AMD EPYC, Intel Xeon).", "HSE06 single point, 4 runs (153 atoms): 370 to 755 s each on 16 vCPUs (AMD EPYC, Intel Xeon)."]}